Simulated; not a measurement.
{"formula": "Au8Sb", "space_group": "I4/mmm", "property": "Bader charges", "method": {"name": "r²SCAN, with Bader's analysis of the density", "program": "our DFT code", "known_error": "In our tests on over 100 crystals, our DFT code's and VASP's mean charges of an element differed by 0.01 e in the median, and by about 0.3 e at most, in perchlorates, where our DFT code's match a calculation with all the electrons."}, "notes": ["Sites are numbered by element in the order of the structure's list, and are given only where an element's atoms differ by 0.05 e or more.", "A Bader charge is not an oxidation state: in a salt it's usually smaller, and in an alloy it also counts how the atoms share the space.", "Our own script averages the atoms' charges, and gives any maximum of the density on a bond between two like atoms of a non-metal or metalloid to those atoms.", "Electrons between the atoms, as in an electride, count as an atom's unless the density has a maximum there.", "The values leave out spin–orbit coupling."], "values": {"mean_charges_e": {"Au": -0.08, "Sb": 0.63}, "charges_of_unlike_sites_e": {"Au1": -0.11, "Au2": -0.05}, "mean_basin_volumes_Å3": {"Au": 18.3, "Sb": 18.8}}, "structure": {"cell": {"a": 8.921, "c": 4.151}, "sites": [["Au", "8h", 0.3296, 0.3296, 0], ["Au", "8i", 0.3372, 0, 0], ["Sb", "2a", 0, 0, 0]], "relaxed_in": "r²SCAN", "starting_structure": "a calculated one from the Alexandria database"}, "ground_state": {"method": "r²SCAN", "program": "our DFT code", "energy_above_hull_meV_per_atom": 70, "magnetic_order": "none"}, "run_times": {"this_property": ["Our DFT code, r²SCAN single point with Bader charges (9 atoms, 648 k-points): 31 s on 4 vCPUs (Intel Xeon)."]}}